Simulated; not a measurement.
{"formula": "Ba2PtZrO6", "space_group": "Fm-3m", "property": "elastic stiffness", "method": {"name": "r²SCAN, from the stresses under strains of about 1% with the atoms relaxed, at 0 K", "program": "dft", "known_error": "In our tests of r²SCAN on semiconductors and insulators without moments, the bulk modulus was typically 6% from the measured one (167 crystals), and the shear modulus 4%, mostly too high (57)."}, "notes": ["The constants are the independent ones, in Voigt's notation.", "The first three moduli are a polycrystal's, as Hill's means of Reuss's and Voigt's bounds, and they give the sound speeds and the Debye temperature. The hydrostatic bulk modulus is a single crystal's, in the limit of zero pressure. The minimum conductivity is Cahill's estimate of what vibrations alone would carry in the same solid fully disordered, at high temperature, and isn't the crystal's.", "An elastically stable crystal can still have unstable vibrations.", "The values leave out spin–orbit coupling.", "The remaining notes are on the crystal's structure and ground state.", "In our tests on compounds of Rh, Ir, Pd, Pt or Au with oxygen or a halogen, the gap in r²SCAN was typically 30 to 50% narrower than HSE06's, which may itself be too wide.", "With spin–orbit coupling a gap in r²SCAN is usually too narrow, so it needn't be nearer the real one than the gap without."], "structure": {"cell": {"a": 8.211}, "sites": [["Ba", "8c", 0.25, 0.25, 0.25], ["Pt", "4a", 0, 0, 0], ["Zr", "4b", 0.5, 0.5, 0.5], ["O", "24e", 0.2464, 0, 0]], "relaxed_in": "r²SCAN", "starting_structure": "a calculated one from the Alexandria database"}, "values": {"bulk_modulus_GPa": 174, "shear_modulus_GPa": 97.1, "young_modulus_GPa": 246, "poisson_ratio": 0.27, "elastically_stable": true, "elastic_constants_GPa": {"C11": 340, "C12": 91.4, "C44": 82.2}, "density_g_per_cm3": 7.88, "hydrostatic_bulk_modulus_GPa": 174, "bulk_modulus_bounds_GPa": [174, 174], "shear_modulus_bounds_GPa": [95.1, 99.1], "universal_anisotropy_index": 0.21, "bulk_over_shear_modulus": 1.8, "young_moduli_along_x_y_z_GPa": [301, 301, 301], "linear_compressibilities_along_x_y_z_per_TPa": [1.91, 1.91, 1.91], "longitudinal_sound_speed_km_per_s": 6.21, "transverse_sound_speed_km_per_s": 3.51, "mean_sound_speed_km_per_s": 3.9, "debye_temperature_K": 484, "minimum_lattice_thermal_conductivity_W_per_m_K": 1.3}, "ground_state": {"method": "r²SCAN", "program": "dft", "energy_above_hull_meV_per_atom": 0, "magnetic_order": "none"}, "run_times": {"this_property": ["r²SCAN relaxation in a fixed cell for the elastic constants, 2 runs (10 atoms, 5×5×5 k-mesh, 3 steps): 17 s each on 4 vCPUs (AMD EPYC)."]}}